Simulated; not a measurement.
{"formula": "Yb2IrGe2", "space_group": "C2/m", "property": "Bader charges", "method": {"name": "r²SCAN, with Bader's analysis of the density", "program": "our DFT code", "known_error": "In our tests on over 100 crystals, our DFT code's and VASP's mean charges of an element differed by 0.01 e in the median, and by about 0.3 e at most, in perchlorates, where our DFT code's match a calculation with all the electrons."}, "notes": ["Sites are numbered by element in the order of the structure's list, and are given only where an element's atoms differ by 0.05 e or more.", "A Bader charge is not an oxidation state: in a salt it's usually smaller, and in an alloy it also counts how the atoms share the space.", "Our own script averages the atoms' charges, and gives any maximum of the density on a bond between two like atoms of a non-metal or metalloid to those atoms.", "Electrons between the atoms, as in an electride, count as an atom's unless the density has a maximum there.", "The values leave out spin–orbit coupling.", "The remaining notes are on the crystal's structure and ground state.", "r²SCAN binds trivalent Yb too weakly, by about 0.6 eV for each Yb atom beyond its usual error, and divalent YbCl₂ by 0.4, in our tests against measurement. It also puts Yb's filled 4f levels too high, which narrows the gap of a compound of divalent Yb or closes it."], "caution": "The crystal's structure or ground state is in some doubt; see the notes after the results.", "structure": {"cell": {"a": 10.535, "b": 4.249, "c": 10.331, "beta": 117.07}, "sites": [["Yb", "4i", 0.0051, 0, 0.3294], ["Yb", "4i", 0.1877, 0, 0.1129], ["Ir", "4i", 0.2753, 0, 0.6598], ["Ge", "4i", 0.346, 0, 0.4442], ["Ge", "4i", 0.4822, 0, 0.1161]], "relaxed_in": "r²SCAN", "starting_structure": "a measured one from the Crystallography Open Database"}, "values": {"mean_charges_e": {"Yb": 1.44, "Ir": -1.48, "Ge": -0.7}, "charges_of_unlike_sites_e": {"Ge1": -0.22, "Ge2": -1.18}, "mean_basin_volumes_Å3": {"Yb": 16.3, "Ir": 25.0, "Ge": 22.7}}, "ground_state": {"method": "r²SCAN", "program": "our DFT code", "energy_above_hull_meV_per_atom": 0, "magnetic_order": "ferromagnetic", "kind_of_order_is_decided_in_this_method": false}, "notes_on_the_results": {"notes": ["The remaining notes are on the crystal's structure and ground state.", "Its volume ends 5% larger than in the measured structure from which it began, which is beyond the usual error.", "The magnetic order is undecided, since the lowest states are too close to rank with confidence. DFT often gives a metal weak moments that the real one lacks, so this one's may not be real.", "Spin–orbit coupling takes the ground state's density of states at the Fermi level from 1.63 to 2.50 per eV per atom. So large a change may come from a sharp peak, and is then unreliable.", "Spin–orbit coupling takes the ground state's largest spin moment from 0.32 to 0.20 μB."]}, "run_times": {"this_property": ["Our DFT code, r²SCAN single point with Bader charges (10 atoms, 480 k-points, spin-polarised): 7.5 min on 32 vCPUs (AMD EPYC)."]}}